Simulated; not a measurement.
{"formula": "Cd2ZnPuO6", "space_group": "R3", "property": "relaxed structure and formation energy", "method": {"name": "r²SCAN", "program": "dft", "known_error": "On compounds of Pa to Cm in our tests, with or without rVV10, it missed over 50 measured formation enthalpies by 0.07 to 0.08 eV per atom and 147 volumes by 2.2% on average."}, "notes": ["A learned potential took the relaxation's first steps, and DFT finished it. No distortion of lower symmetry was looked for, except any that an order of spins or orbitals brings, so the crystal may be unstable against one.", "The values with spin–orbit coupling rest on a further run, with no atom moved and the spins started along c. All the others leave it out. With Pa to Cm we haven't tested the coupling's effect on the formation energy, which can differ much between functionals.", "The hull is built from a list of measured and predicted phases of these elements, in the same method. Most of those were relaxed by a learned potential and then loosely by DFT, which in a few left the potential's cell as it was.", "In our tests the cohesive energies of Th to Cm missed by up to 1 eV per atom.", "The density takes Pu's mass number as 244.", "A label such as Cd1 counts that element's sites, in the structure's order.", "Our list of phases has no other structure of this formula, so none was compared.", "A partly filled 5f shell has several states in r²SCAN, and a calculation can end in one that is up to 0.1 eV per atom above the lowest, with another gap and another ranking of the magnetic orders.", "The moments on plutonium are the spins alone, without the orbital moment, which opposes the spin and is usually as large or larger. The real moments on plutonium, and their order, may be quite different, or they may vanish.", "Plutonium has no stable isotope, so this crystal is radioactive.", "Its gap is called direct or indirect in the zone of the magnetic cell, which is twice as large as the crystal's primitive cell and folds its bands. r²SCAN puts the filled 5f levels of plutonium too high and the empty ones too low, so the real gap may be much wider than r²SCAN's, as it was by 1.5 to 2 eV in our tests of three dioxides.", "r²SCAN can choose the wrong magnetic order, or give one to a crystal that really has none."], "caution": "Some of these results are doubtful; see the notes after them.", "values": {"formation_energy_eV_per_atom": -1.855, "energy_above_hull_meV_per_atom": 53, "cohesive_energy_eV_per_atom": 4.24, "band_gap_eV": 0.9, "gap_is_direct": false, "least_direct_gap_eV": 0.91, "density_g_per_cm3": 8.26, "volume_Å3_per_atom": 12.67, "magnetic_order": "antiferromagnetic", "kind_of_order_is_decided_in_this_method": false, "net_moment_μB_per_formula_unit": 0.0, "formation_energy_with_spin_orbit_eV_per_atom": -1.901, "band_gap_with_spin_orbit_eV": 1.3, "dimensions_of_bonding": 3, "is_polar": true, "nearest_neighbours_Å": {"Zn–O": 2.06, "Pu–O": 2.07, "Cd–O": 2.21}, "neighbours": {"Cd1": "6 O (3 at 2.22 and 3 at 2.52 Å)", "Cd2": "6 O (3 at 2.21 and 3 at 2.52 Å)", "Zn": "6 O (3 at 2.06 and 3 at 2.14 Å) [ZnO₆ octahedron, angles 85 to 96°]", "Pu": "6 O (3 at 2.07 and 3 at 2.08 Å) [PuO₆ octahedron, angles 86 to 94°]", "O1": "1 Pu at 2.07 Å, 1 Zn at 2.14 Å and 2 Cd at 2.21 and 2.52 Å", "O2": "1 Zn at 2.06 Å, 1 Pu at 2.08 Å and 2 Cd at 2.22 and 2.52 Å"}, "shortest_distances_of_other_pairs_Å": {"Cd–Pu": 3.19, "Cd–Zn": 3.21, "Zn–Pu": 3.95, "Cd–Cd": 3.97}, "lowest_mixture_of_other_formulas": [{"formula": "CdPuO4", "space_group": "Cmmm", "share_of_atoms": 0.6, "formation_energy_eV_per_atom": -2.216, "structure_is_by_analogy": true}, {"formula": "CdO", "space_group": "Fm-3m", "share_of_atoms": 0.2, "formation_energy_eV_per_atom": -1.257, "structure_is_from": "the Materials Project"}, {"formula": "ZnO", "space_group": "P6_3mc", "share_of_atoms": 0.2, "formation_energy_eV_per_atom": -1.636, "structure_is_from": "the Materials Project"}], "energy_above_that_mixture_meV_per_atom": 53}, "structure": {"cell": {"a": 5.533, "c": 14.332}, "sites": [["Cd", "3a", 0, 0, 0], ["Cd", "3a", 0, 0, 0.4973], ["Zn", "3a", 0, 0, 0.2242], ["Pu", "3a", 0, 0, 0.7199], ["O", "9b", 0.0601, 0.3404, 0.7979], ["O", "9b", 0.0637, 0.716, 0.2976]], "relaxed_in": "r²SCAN", "before_relaxation": {"source": "a calculated one from the Alexandria database", "space_group": "R3", "cell": {"a": 5.599, "c": 14.572}, "sites": [["Cd", "3a", 0, 0, 0], ["Cd", "3a", 0, 0, 0.4974], ["Zn", "3a", 0, 0, 0.2231], ["Pu", "3a", 0, 0, 0.7179], ["O", "9b", 0.0589, 0.3386, 0.7952], ["O", "9b", 0.0643, 0.7155, 0.2962]]}}, "notes_on_the_results": {"notes": ["The lowest orders that were compared lie within 1 meV per magnetic atom of each other, so in this method the crystal would order only below about 10 K, if at all, unless other pairs of spins couple more strongly.", "The formation energy is relative to hcp Cd, hcp Zn, distorted δ-Pu (not its usual form, antiferromagnetic in r²SCAN, unlike the real metal) and O₂ molecules.", "The magnetic order is undecided, since the lowest states are too close to rank with confidence.", "The gap depends on the order: in r²SCAN and on the same k-points, another state, with a net moment of 2.0 μB per formula unit, has a gap that is 0.05 eV narrower.", "The moments vanish in a run with spin–orbit coupling, so the magnetic order that is given may exist only without it."]}, "run_times": {"relaxation_and_ground_state": ["The learned potential PET-OMat, first guess at the structure, which DFT may not use (10 atoms): 7 s on 4 vCPUs (AMD EPYC).", "r²SCAN single point, 5 runs: from 8 s (10 atoms, 162 k-points, light settings) to 60 s (20 atoms, 49 k-points, spin-polarised) on 4 vCPUs, summing to 2.4 min.", "r²SCAN single point, 11 runs (spin-polarised): from 9 s (20 atoms, 81 k-points, light settings) to 88 s (20 atoms, 100 k-points, light settings) on 16 vCPUs, summing to 5.9 min.", "r²SCAN relaxation (10 atoms, 162 k-points, spin-polarised, 7 steps): 38 s on 16 vCPUs (Intel Xeon).", "r²SCAN single point with band energies, 3 runs (20 atoms, 196 k-points, spin-polarised): from 35 s (bands at 30 k-points) to 72 s (bands at 100 k-points) on 16 vCPUs, summing to 2.9 min.", "r²SCAN+SOC single point with band energies, 2 runs (20 atoms, 49 k-points): 2.0 min (bands at 13 k-points) and 6.6 min (with a search for the band edges) on 16 vCPUs (AMD EPYC).", "Together these used 5.0 vCPU-hours."]}}